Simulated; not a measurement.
{"material": "AuCu on SiGe(110)", "family": "metallic compounds on silicon and germanium", "design": {"semiconductor": "SiGe", "face": "(110)", "contact": "AuCu"}, "name": "AuCu on SiGe(110)", "semiconductor": "SiGe", "semiconductor_face": "(110)", "contact": "AuCu", "contact_structure": "relaxed from COD 9004223", "contact_space_group": "P4/mmm", "spin": "none, so any magnetic order is left out", "terminating_element": null, "segregated_element": null, "method": "Periodic cells of alternating semiconductor and contact, each with two interfaces and its own orientation of the contact, which takes the strain. The learned potential PET-MAD chose each cell's endings and arrangement. Our DFT code then relaxed all but the semiconductor's middle in r²SCAN (PAW, 480 eV). A barrier joins r²SCAN's Fermi level to the bulk's HSE06 band edges through the electrostatic potential in that middle, with spin–orbit coupling in the valence edge. It and the interface energy are means of the cell's two interfaces. The interface energy is against the bulk semiconductor and the strained contact, whose strain energy is the learned potential's, at the chemical potentials given, and against the pure element for any added atoms. A relaxation has settled once its forces are under 0.12 eV/Å and the next step promises under 0.03 eV, or once they are under 0.35 eV/Å and two steps have gained under 0.03 eV.", "check_against_measurements": {"summary": "This method failed its comparison with measurements on such contacts. Against published barriers of 12 compound contacts on Si and Ge, half of them sputtered nitrides and most with one reading, it was 0.30 eV off (root mean square). The difference between two contacts was 0.36 eV off, which is worse than the 0.26 eV of predicting none, and had the right sign in only 7 of 18 pairs that differ by 0.2 eV or more. Three of the nitrides, including the worst miss, had an amorphous layer at the interface, which the calculation lacks, but it fails without them too. SiGe and interface energies are unchecked. So these values are this method's, and aren't known to be a real contact's.", "properties": {}}, "notes": ["every interface is clean and at 0 K; the search lets the outer 3 to 4 Å of each crystal mix, which for a reactive metal can take up most or all of the contact, as that may be only 11 Å thick", "the search is short and can miss the lowest arrangement, and the barriers have no image lowering or band bending", "the k-mesh is shifted to leave out the zone's centre, so states at a band's very edge aren't sampled; a negative barrier means that the Fermi level lies in the band, and its size is rough", "VASP supplied the band edges' small steps from the k-mesh to the true extrema, and the spin–orbit shift", "SiGe is an ordered crystal, which stands for the alloy with equal parts"], "electron_barrier_eV": 0.74, "hole_barrier_eV": 0.29, "hse06_band_gap_eV": 1.03, "interface_energy_J_per_m2": 0.75, "values_are": "means over the cells", "cells_without_a_result": 0, "barrier_standard_error_eV": 0.07, "barrier_standard_error_is": "from the 0.14 eV by which such a contact's cells usually scatter", "chemical_potentials_against_the_elements_eV": {"Si": 0.01, "Ge": 0.01, "Au": -0.06, "Cu": -0.06}, "cells": [{"contact_face": "(001)", "contact_strains_percent": [1.9, -4.0], "area_angstrom2": 65.2, "formula": "Au40Cu33Ge39Si39", "electron_barrier_eV": 0.66, "hole_barrier_eV": 0.37, "interface_energy_J_per_m2": 0.77, "k_mesh": [6, 2, 1], "largest_force_eV_per_angstrom": 0.039, "relaxation_settled": true, "thickest_mixed_layer_angstrom": 0.0, "contact_atoms": 73, "contact_atoms_over_3.6_angstrom_from_the_semiconductors": 56, "structure_from_the_learned_potential": {"lattice_angstrom": [[0.0, 5.545, 0.0], [-11.762, 0.0, 0.0], [-4.953, -2.773, 42.405]], "species": ["Cu", "Cu", "Cu", "Cu", "Cu", "Cu", "Cu", "Cu", "Au", "Au", "Au", "Au", "Au", "Au", "Au", "Au", "Si", "Si", "Si", "Ge", "Ge", "Ge", "Ge", "Ge", "Ge", "Si", "Si", "Si", "Si", "Si", "Si", "Ge", "Ge", "Ge", "Si", "Si", "Si", "Ge", "Ge", "Ge", "Si", "Si", "Si", "Ge", "Ge", "Ge", "Si", "Si", "Si", "Ge", "Ge", "Ge", "Si", "Si", "Si", "Ge", "Ge", "Ge", "Si", "Si", "Si", "Ge", "Ge", "Ge", "Si", "Si", "Si", "Ge", "Ge", "Ge", "Si", "Si", "Si", "Ge", "Ge", "Ge", "Ge", "Ge", "Ge", "Si", "Si", "Si", "Si", "Ge", "Si", "Si", "Ge", "Ge", "Ge", "Ge", "Ge", "Si", "Si", "Si", "Cu", "Au", "Au", "Au", "Au", "Au", "Au", "Au", "Au", "Cu", "Cu", "Cu", "Cu", "Cu", "Cu", "Cu", "Cu", "Au", "Au", "Au", "Au", "Au", "Au", "Au", "Au", "Cu", "Cu", "Cu", "Cu", "Cu", "Cu", "Cu", "Cu", "Au", "Au", "Au", "Au", "Au", "Au", "Au", "Au", "Cu", "Cu", "Cu", "Cu", "Cu", "Cu", "Cu", "Cu", "Au", "Au", "Au", "Au", "Au", "Au", "Au", "Au"], "cartesian_positions_angstrom": [[-9.776, 0.61, -15.848], [-6.82, 0.594, -15.831], [-0.968, 0.594, -15.829], [-9.775, 3.385, -15.824], [-3.893, 0.574, -15.802], [-0.962, 3.339, -15.802], [-6.828, 3.342, -15.804], [-3.894, 3.302, -15.794], [-8.276, 4.83, -14.095], [-11.276, 4.827, -14.091], [-5.41, 1.89, -14.007], [-2.382, 1.886, -14.007], [-5.34, 4.717, -14.012], [-2.447, 4.713, -14.006], [-11.198, 1.997, -13.991], [-8.35, 2.001, -13.989], [-9.793, 2.666, -11.883], [-1.976, 2.786, -11.808], [-5.847, 2.783, -11.809], [-3.911, 4.217, -11.717], [-11.74, 4.104, -11.716], [-7.845, 4.101, -11.718], [-9.793, 1.368, -9.852], [-1.949, 1.396, -9.831], [-5.877, 1.394, -9.832], [-7.837, 5.554, -9.814], [-11.753, 5.557, -9.814], [-3.914, 5.596, -9.783], [-9.796, 2.768, -7.883], [-1.95, 2.774, -7.858], [-5.882, 2.773, -7.859], [-3.914, 4.159, -7.852], [-7.836, 4.163, -7.851], [-11.753, 4.164, -7.852], [0.006, 0.001, -5.885], [-7.842, 0.001, -5.885], [-3.918, -0.001, -5.885], [-1.956, 1.388, -5.889], [-9.798, 1.394, -5.897], [-5.878, 1.388, -5.889], [-9.802, 2.772, -3.921], [-5.881, 2.772, -3.921], [-1.96, 2.772, -3.921], [0.0, 4.158, -3.921], [-7.841, 4.158, -3.921], [-3.921, 4.158, -3.921], [-7.841, 0.0, -1.96], [-3.921, 0.0, -1.96], [0.0, 0.0, -1.96], [-9.802, 1.386, -1.96], [-5.881, 1.386, -1.96], [-1.96, 1.386, -1.96], [-5.881, 2.772, 0.0], [-1.96, 2.772, 0.0], [-9.802, 2.772, 0.0], [-7.841, 4.158, 0.0], [-3.921, 4.158, 0.0], [0.0, 4.158, 0.0], [-3.921, 0.0, 1.96], [0.0, 0.0, 1.96], [-7.841, 0.0, 1.96], [-5.881, 1.386, 1.96], [-1.96, 1.386, 1.96], [-9.802, 1.386, 1.96], [-1.96, 2.772, 3.921], [-9.802, 2.772, 3.921], [-5.881, 2.772, 3.921], [-3.921, 4.158, 3.921], [0.0, 4.158, 3.921], [-7.841, 4.158, 3.921], [-0.001, -0.004, 5.885], [-7.844, -0.004, 5.888], [-3.931, 0.001, 5.883], [-1.964, 1.382, 5.882], [-9.801, 1.385, 5.889], [-5.887, 1.393, 5.899], [-11.756, 4.144, 7.845], [-3.934, 4.158, 7.844], [-7.85, 4.161, 7.86], [-1.972, 2.781, 7.836], [-9.799, 2.755, 7.867], [-5.895, 2.767, 7.888], [-11.764, 5.544, 9.795], [-1.946, 1.36, 9.781], [-3.942, 5.573, 9.805], [-7.848, 5.547, 9.828], [-9.814, 1.373, 9.846], [-5.903, 1.38, 9.864], [-3.962, 4.042, 11.652], [-7.859, 4.107, 11.743], [-11.776, 4.182, 11.761], [-1.96, 2.739, 11.766], [-9.837, 2.754, 11.83], [-5.924, 2.655, 11.922], [-2.976, 0.628, 12.362], [-4.536, 2.003, 14.042], [-7.364, 1.998, 14.043], [-1.424, 4.728, 14.058], [-10.254, 1.887, 14.042], [-10.314, 4.711, 14.055], [-1.475, 1.937, 14.071], [-4.447, 4.795, 14.118], [-7.417, 4.826, 14.126], [-2.962, 3.349, 15.837], [-0.01, 3.306, 15.846], [-2.96, 0.597, 15.846], [-8.854, 3.343, 15.866], [-0.002, 0.587, 15.861], [-5.913, 3.394, 15.872], [-8.861, 0.591, 15.889], [-5.914, 0.596, 15.895], [-4.429, 1.978, 17.647], [-1.497, 1.964, 17.638], [-10.317, 1.964, 17.66], [-7.374, 1.978, 17.665], [-4.419, 4.747, 17.646], [-1.49, 4.733, 17.635], [-10.325, 4.729, 17.66], [-7.383, 4.745, 17.655], [-2.959, 0.581, 19.437], [-0.035, 0.579, 19.438], [-8.849, 0.58, 19.442], [-5.898, 0.582, 19.436], [-2.958, 3.356, 19.439], [-0.036, 3.35, 19.441], [-8.849, 3.355, 19.446], [-5.897, 3.361, 19.438], [-4.434, 1.969, 21.227], [-1.495, 1.968, 21.233], [-10.318, 1.966, 21.224], [-7.373, 1.967, 21.222], [-4.432, 4.741, 21.232], [-1.495, 4.74, 21.236], [-10.319, 4.738, 21.228], [-7.373, 4.739, 21.226], [-2.967, 0.59, 23.019], [-0.018, 0.582, 23.016], [-8.846, 0.575, 23.01], [-5.911, 0.583, 23.013], [-2.967, 3.352, 23.022], [-0.019, 3.351, 23.019], [-8.846, 3.349, 23.014], [-5.911, 3.351, 23.016], [-4.446, 1.972, 24.811], [-1.486, 1.972, 24.81], [-10.307, 1.954, 24.805], [-7.383, 1.954, 24.804], [-4.441, 4.75, 24.793], [-1.491, 4.75, 24.793], [-10.311, 4.732, 24.81], [-7.38, 4.732, 24.808]]}, "structure_relaxed_in_r2scan": {"lattice_angstrom": [[0.0, 5.545, 0.0], [-11.762, 0.0, 0.0], [-4.916, -2.771, 42.308]], "species": ["Cu", "Cu", "Cu", "Cu", "Cu", "Cu", "Cu", "Cu", "Au", "Au", "Au", "Au", "Au", "Au", "Au", "Au", "Si", "Si", "Si", "Ge", "Ge", "Ge", "Ge", "Ge", "Ge", "Si", "Si", "Si", "Si", "Si", "Si", "Ge", "Ge", "Ge", "Si", "Si", "Si", "Ge", "Ge", "Ge", "Si", "Si", "Si", "Ge", "Ge", "Ge", "Si", "Si", "Si", "Ge", "Ge", "Ge", "Si", "Si", "Si", "Ge", "Ge", "Ge", "Si", "Si", "Si", "Ge", "Ge", "Ge", "Si", "Si", "Si", "Ge", "Ge", "Ge", "Si", "Si", "Si", "Ge", "Ge", "Ge", "Ge", "Ge", "Ge", "Si", "Si", "Si", "Si", "Ge", "Si", "Si", "Ge", "Ge", "Ge", "Ge", "Ge", "Si", "Si", "Si", "Cu", "Au", "Au", "Au", "Au", "Au", "Au", "Au", "Au", "Cu", "Cu", "Cu", "Cu", "Cu", "Cu", "Cu", "Cu", "Au", "Au", "Au", "Au", "Au", "Au", "Au", "Au", "Cu", "Cu", "Cu", "Cu", "Cu", "Cu", "Cu", "Cu", "Au", "Au", "Au", "Au", "Au", "Au", "Au", "Au", "Cu", "Cu", "Cu", "Cu", "Cu", "Cu", "Cu", "Cu", "Au", "Au", "Au", "Au", "Au", "Au", "Au", "Au"], "cartesian_positions_angstrom": [[-9.799, 0.635, -15.786], [-6.844, 0.59, -15.77], [-0.994, 0.598, -15.771], [-9.798, 3.374, -15.76], [-3.915, 0.546, -15.727], [-0.988, 3.337, -15.736], [-6.848, 3.337, -15.737], [-3.914, 3.309, -15.721], [-8.324, 4.834, -14.04], [-11.281, 4.842, -14.043], [-5.423, 1.864, -13.951], [-2.418, 1.869, -13.946], [-5.393, 4.699, -13.951], [-2.443, 4.702, -13.948], [-11.241, 2.006, -13.946], [-8.357, 2.001, -13.944], [-9.772, 2.622, -11.852], [-1.964, 2.804, -11.791], [-5.821, 2.806, -11.793], [-3.892, 4.227, -11.695], [-11.702, 4.069, -11.7], [-7.843, 4.075, -11.697], [-9.782, 1.348, -9.828], [-1.933, 1.397, -9.831], [-5.87, 1.401, -9.83], [-7.822, 5.552, -9.811], [-11.742, 5.548, -9.814], [-3.902, 5.617, -9.785], [-9.791, 2.773, -7.882], [-1.944, 2.779, -7.864], [-5.875, 2.779, -7.862], [-3.91, 4.16, -7.864], [-7.829, 4.158, -7.853], [-11.752, 4.158, -7.853], [0.007, 0.003, -5.889], [-7.839, 0.002, -5.888], [-3.915, -0.004, -5.891], [-1.956, 1.392, -5.893], [-9.796, 1.398, -5.898], [-5.874, 1.391, -5.892], [-9.802, 2.772, -3.921], [-5.881, 2.772, -3.921], [-1.96, 2.772, -3.921], [0.0, 4.158, -3.921], [-7.841, 4.158, -3.921], [-3.921, 4.158, -3.921], [-7.841, 0.0, -1.96], [-3.921, 0.0, -1.96], [0.0, 0.0, -1.96], [-9.802, 1.386, -1.96], [-5.881, 1.386, -1.96], [-1.96, 1.386, -1.96], [-5.881, 2.772, 0.0], [-1.96, 2.772, 0.0], [-9.802, 2.772, 0.0], [-7.841, 4.158, 0.0], [-3.921, 4.158, 0.0], [0.0, 4.158, 0.0], [-3.921, 0.0, 1.96], [0.0, 0.0, 1.96], [-7.841, 0.0, 1.96], [-5.881, 1.386, 1.96], [-1.96, 1.386, 1.96], [-9.802, 1.386, 1.96], [-1.96, 2.772, 3.921], [-9.802, 2.772, 3.921], [-5.881, 2.772, 3.921], [-3.921, 4.158, 3.921], [0.0, 4.158, 3.921], [-7.841, 4.158, 3.921], [-0.0, -0.008, 5.894], [-7.848, -0.008, 5.895], [-3.934, 0.002, 5.882], [-1.964, 1.38, 5.883], [-9.804, 1.388, 5.896], [-5.894, 1.394, 5.902], [-11.763, 4.143, 7.862], [-3.941, 4.145, 7.833], [-7.859, 4.154, 7.871], [-1.976, 2.782, 7.834], [-9.807, 2.757, 7.879], [-5.903, 2.766, 7.889], [-11.784, 5.561, 9.805], [-1.977, 1.364, 9.777], [-3.95, 5.546, 9.787], [-7.861, 5.546, 9.837], [-9.826, 1.377, 9.857], [-5.904, 1.361, 9.855], [-3.983, 4.044, 11.664], [-7.865, 4.088, 11.742], [-11.81, 4.186, 11.757], [-1.98, 2.745, 11.761], [-9.864, 2.774, 11.829], [-5.931, 2.636, 11.9], [-2.964, 0.628, 12.412], [-4.536, 2.013, 14.033], [-7.373, 2.006, 14.026], [-1.408, 4.736, 14.046], [-10.238, 1.878, 14.019], [-10.275, 4.708, 14.035], [-1.43, 1.95, 14.055], [-4.463, 4.804, 14.111], [-7.402, 4.835, 14.101], [-2.954, 3.35, 15.803], [0.021, 3.317, 15.831], [-2.951, 0.609, 15.816], [-8.847, 3.346, 15.851], [0.026, 0.579, 15.834], [-5.927, 3.394, 15.86], [-8.853, 0.591, 15.88], [-5.923, 0.61, 15.875], [-4.415, 1.986, 17.609], [-1.48, 1.966, 17.616], [-10.316, 1.962, 17.659], [-7.379, 1.982, 17.638], [-4.417, 4.755, 17.62], [-1.494, 4.738, 17.583], [-10.313, 4.73, 17.638], [-7.368, 4.75, 17.66], [-2.951, 0.587, 19.407], [-0.04, 0.563, 19.417], [-8.844, 0.58, 19.431], [-5.882, 0.604, 19.413], [-2.947, 3.356, 19.412], [-0.044, 3.368, 19.416], [-8.844, 3.36, 19.431], [-5.879, 3.348, 19.414], [-4.419, 1.971, 21.221], [-1.492, 1.97, 21.218], [-10.322, 1.969, 21.191], [-7.365, 1.97, 21.199], [-4.427, 4.744, 21.193], [-1.493, 4.743, 21.216], [-10.312, 4.739, 21.215], [-7.362, 4.74, 21.206], [-2.962, 0.576, 23.002], [-0.006, 0.584, 22.999], [-8.84, 0.593, 22.986], [-5.904, 0.585, 22.993], [-2.96, 3.375, 23.004], [-0.01, 3.354, 22.998], [-8.84, 3.33, 22.99], [-5.9, 3.352, 22.994], [-4.429, 1.979, 24.782], [-1.487, 1.976, 24.775], [-10.303, 1.952, 24.794], [-7.366, 1.954, 24.794], [-4.443, 4.757, 24.777], [-1.469, 4.756, 24.782], [-10.29, 4.728, 24.783], [-7.386, 4.731, 24.773]]}}, {"contact_face": "(110)", "contact_strains_percent": [6.0, -4.0], "area_angstrom2": 87.0, "formula": "Au43Cu40Ge52Si52", "electron_barrier_eV": 0.75, "hole_barrier_eV": 0.28, "interface_energy_J_per_m2": 0.78, "k_mesh": [4, 2, 1], "largest_force_eV_per_angstrom": 0.042, "relaxation_settled": true, "thickest_mixed_layer_angstrom": 0.0, "contact_atoms": 83, "contact_atoms_over_3.6_angstrom_from_the_semiconductors": 59, "structure_from_the_learned_potential": {"lattice_angstrom": [[7.841, 0.0, 0.0], [0.0, 11.089, 0.0], [1.903, 3.503, 39.88]], "species": ["Cu", "Cu", "Au", "Au", "Cu", "Cu", "Cu", "Cu", "Au", "Au", "Au", "Au", "Au", "Au", "Cu", "Cu", "Cu", "Cu", "Cu", "Au", "Au", "Au", "Au", "Au", "Si", "Si", "Si", "Si", "Ge", "Ge", "Ge", "Ge", "Ge", "Ge", "Ge", "Ge", "Si", "Si", "Si", "Si", "Si", "Si", "Si", "Si", "Ge", "Ge", "Ge", "Ge", "Si", "Si", "Si", "Si", "Ge", "Ge", "Ge", "Ge", "Si", "Si", "Si", "Si", "Ge", "Ge", "Ge", "Ge", "Si", "Si", "Si", "Si", "Ge", "Ge", "Ge", "Ge", "Si", "Si", "Si", "Si", "Ge", "Ge", "Ge", "Ge", "Si", "Si", "Si", "Si", "Ge", "Ge", "Ge", "Ge", "Si", "Si", "Si", "Si", "Ge", "Ge", "Ge", "Ge", "Si", "Si", "Si", "Si", "Ge", "Ge", "Ge", "Ge", "Ge", "Ge", "Ge", "Ge", "Si", "Si", "Si", "Si", "Si", "Si", "Ge", "Si", "Ge", "Si", "Ge", "Ge", "Ge", "Ge", "Ge", "Ge", "Si", "Si", "Si", "Si", "Au", "Au", "Au", "Au", "Au", "Au", "Cu", "Cu", "Cu", "Cu", "Cu", "Cu", "Au", "Au", "Au", "Au", "Cu", "Au", "Au", "Cu", "Cu", "Cu", "Cu", "Au", "Au", "Au", "Au", "Au", "Au", "Cu", "Cu", "Cu", "Cu", "Cu", "Cu", "Au", "Au", "Au", "Au", "Au", "Au", "Cu", "Cu", "Cu", "Cu", "Cu", "Cu", "Au", "Au", "Au", "Au", "Au", "Au", "Cu", "Cu", "Cu", "Cu", "Cu", "Cu"], "cartesian_positions_angstrom": [[1.016, 10.826, -15.994], [4.949, 10.822, -15.982], [2.961, 8.978, -16.026], [6.887, 8.929, -16.027], [4.918, 3.39, -15.939], [0.988, 3.392, -15.934], [4.879, 7.09, -15.957], [0.978, 7.092, -15.946], [6.82, 5.277, -15.954], [2.904, 5.239, -15.932], [6.924, 1.534, -15.934], [3.009, 1.542, -15.923], [4.964, 9.025, -14.037], [1.003, 9.052, -14.028], [6.859, 3.337, -13.99], [2.932, 3.393, -13.984], [6.977, 10.833, -13.897], [3.068, 10.82, -13.896], [6.751, 7.11, -13.877], [4.911, 5.211, -13.86], [0.8, 5.243, -13.849], [1.095, 1.468, -13.805], [5.006, 1.466, -13.789], [2.854, 7.015, -13.644], [5.93, 8.248, -11.861], [1.91, 2.7, -11.852], [5.83, 2.7, -11.836], [2.009, 8.339, -11.766], [3.925, 4.134, -11.747], [3.92, 9.768, -11.744], [7.791, 9.74, -11.742], [7.841, 4.119, -11.726], [5.803, 6.918, -9.853], [2.058, 1.395, -9.832], [1.887, 6.926, -9.824], [5.977, 1.399, -9.816], [3.839, 5.548, -9.818], [7.764, 5.554, -9.816], [0.094, 11.122, -9.811], [4.021, 11.126, -9.801], [5.876, 8.312, -7.881], [1.972, 2.775, -7.863], [1.955, 8.316, -7.86], [5.895, 2.782, -7.854], [0.004, 9.706, -7.861], [3.926, 9.705, -7.859], [3.926, 4.165, -7.85], [0.008, 4.168, -7.847], [-0.004, -0.003, -5.889], [0.007, 5.55, -5.882], [3.918, -0.003, -5.888], [3.929, 5.548, -5.884], [5.889, 6.938, -5.896], [5.88, 1.388, -5.889], [1.969, 6.935, -5.887], [1.959, 1.387, -5.892], [1.96, 2.772, -3.921], [1.96, 8.317, -3.921], [5.881, 2.772, -3.921], [5.881, 8.317, -3.921], [0.0, 9.703, -3.921], [0.0, 4.158, -3.921], [3.921, 9.703, -3.921], [3.921, 4.158, -3.921], [3.921, 5.545, -1.96], [3.921, 0.0, -1.96], [0.0, 5.545, -1.96], [0.0, 0.0, -1.96], [1.96, 1.386, -1.96], [1.96, 6.931, -1.96], [5.881, 1.386, -1.96], [5.881, 6.931, -1.96], [5.881, 8.317, 0.0], [5.881, 2.772, 0.0], [1.96, 8.317, 0.0], [1.96, 2.772, 0.0], [3.921, 4.158, 0.0], [3.921, 9.703, 0.0], [0.0, 4.158, 0.0], [0.0, 9.703, 0.0], [0.0, 0.0, 1.96], [0.0, 5.545, 1.96], [3.921, 0.0, 1.96], [3.921, 5.545, 1.96], [5.881, 6.931, 1.96], [5.881, 1.386, 1.96], [1.96, 6.931, 1.96], [1.96, 1.386, 1.96], [1.96, 2.772, 3.921], [1.96, 8.317, 3.921], [5.881, 2.772, 3.921], [5.881, 8.317, 3.921], [0.0, 9.703, 3.921], [0.0, 4.158, 3.921], [3.921, 9.703, 3.921], [3.921, 4.158, 3.921], [3.911, 5.541, 5.888], [3.924, -0.004, 5.886], [-0.008, 5.537, 5.892], [0.001, -0.004, 5.89], [1.965, 1.384, 5.886], [1.954, 6.929, 5.886], [5.882, 1.386, 5.889], [5.875, 6.927, 5.884], [7.834, 4.135, 7.85], [3.911, 4.156, 7.854], [3.922, 9.71, 7.857], [-0.003, 9.7, 7.86], [1.968, 8.316, 7.854], [5.885, 8.312, 7.852], [1.949, 2.755, 7.864], [5.857, 2.758, 7.87], [0.08, 5.541, 9.798], [3.997, 5.564, 9.809], [5.968, 6.917, 9.808], [7.746, 11.095, 9.823], [2.021, 6.926, 9.815], [3.828, 11.092, 9.832], [1.868, 1.373, 9.835], [5.799, 1.386, 9.851], [3.943, 4.111, 11.712], [3.863, 9.575, 11.695], [0.022, 4.236, 11.802], [7.8, 9.766, 11.811], [1.997, 2.734, 11.816], [5.847, 8.25, 11.8], [1.814, 8.255, 11.815], [5.979, 2.746, 11.845], [0.913, 6.842, 13.588], [5.218, 6.868, 13.672], [2.733, 1.433, 13.739], [6.791, 1.407, 13.737], [4.683, 10.608, 13.814], [3.033, 5.092, 13.873], [6.913, 4.936, 13.96], [0.815, 10.611, 13.935], [0.929, 3.284, 13.964], [4.903, 3.242, 13.97], [6.835, 8.883, 13.98], [2.86, 8.669, 13.999], [0.898, 8.714, 15.819], [0.907, 5.122, 15.864], [5.0, 5.129, 15.876], [0.889, 1.35, 15.878], [2.833, 10.579, 15.836], [4.877, 8.664, 15.871], [4.809, 1.397, 15.893], [6.776, 10.597, 15.856], [6.829, 3.22, 15.878], [2.902, 6.902, 15.89], [2.891, 3.245, 15.896], [2.87, 1.357, 17.873], [6.797, 1.363, 17.884], [2.919, 5.071, 17.871], [6.849, 5.098, 17.895], [2.885, 8.752, 17.867], [6.82, 8.718, 17.854], [0.938, 3.232, 17.861], [4.858, 3.236, 17.867], [0.956, 6.917, 17.879], [4.853, 6.91, 17.897], [0.916, 10.576, 17.845], [4.846, 10.579, 17.845], [0.928, 1.357, 19.87], [4.849, 1.356, 19.87], [0.955, 5.073, 19.896], [4.873, 5.074, 19.894], [0.927, 8.748, 19.888], [4.85, 8.752, 19.891], [6.821, 3.22, 19.891], [2.901, 3.219, 19.883], [6.821, 6.915, 19.9], [2.901, 6.914, 19.908], [6.805, 10.589, 19.875], [2.889, 10.59, 19.874], [6.818, 1.355, 21.873], [2.898, 1.353, 21.87], [6.843, 5.071, 21.915], [2.925, 5.071, 21.912], [6.792, 8.751, 21.911], [2.875, 8.755, 21.917], [4.868, 3.225, 21.882], [0.948, 3.218, 21.885], [4.857, 6.909, 21.941], [0.938, 6.909, 21.937], [4.846, 10.592, 21.907], [0.924, 10.59, 21.882]]}, "structure_relaxed_in_r2scan": {"lattice_angstrom": [[7.841, 0.0, 0.0], [0.0, 11.089, 0.0], [1.908, 3.52, 39.828]], "species": ["Cu", "Cu", "Au", "Au", "Cu", "Cu", "Cu", "Cu", "Au", "Au", "Au", "Au", "Au", "Au", "Cu", "Cu", "Cu", "Cu", "Cu", "Au", "Au", "Au", "Au", "Au", "Si", "Si", "Si", "Si", "Ge", "Ge", "Ge", "Ge", "Ge", "Ge", "Ge", "Ge", "Si", "Si", "Si", "Si", "Si", "Si", "Si", "Si", "Ge", "Ge", "Ge", "Ge", "Si", "Si", "Si", "Si", "Ge", "Ge", "Ge", "Ge", "Si", "Si", "Si", "Si", "Ge", "Ge", "Ge", "Ge", "Si", "Si", "Si", "Si", "Ge", "Ge", "Ge", "Ge", "Si", "Si", "Si", "Si", "Ge", "Ge", "Ge", "Ge", "Si", "Si", "Si", "Si", "Ge", "Ge", "Ge", "Ge", "Si", "Si", "Si", "Si", "Ge", "Ge", "Ge", "Ge", "Si", "Si", "Si", "Si", "Ge", "Ge", "Ge", "Ge", "Ge", "Ge", "Ge", "Ge", "Si", "Si", "Si", "Si", "Si", "Si", "Ge", "Si", "Ge", "Si", "Ge", "Ge", "Ge", "Ge", "Ge", "Ge", "Si", "Si", "Si", "Si", "Au", "Au", "Au", "Au", "Au", "Au", "Cu", "Cu", "Cu", "Cu", "Cu", "Cu", "Au", "Au", "Au", "Au", "Cu", "Au", "Au", "Cu", "Cu", "Cu", "Cu", "Au", "Au", "Au", "Au", "Au", "Au", "Cu", "Cu", "Cu", "Cu", "Cu", "Cu", "Au", "Au", "Au", "Au", "Au", "Au", "Cu", "Cu", "Cu", "Cu", "Cu", "Cu", "Au", "Au", "Au", "Au", "Au", "Au", "Cu", "Cu", "Cu", "Cu", "Cu", "Cu"], "cartesian_positions_angstrom": [[1.016, 10.815, -15.967], [4.943, 10.806, -15.948], [2.962, 8.965, -16.001], [6.884, 8.921, -16.009], [4.918, 3.371, -15.894], [0.988, 3.374, -15.886], [4.883, 7.076, -15.958], [0.988, 7.072, -15.94], [6.824, 5.256, -15.936], [2.909, 5.21, -15.903], [6.921, 1.52, -15.915], [3.005, 1.531, -15.9], [4.952, 8.959, -14.039], [0.993, 9.004, -14.04], [6.862, 3.327, -13.995], [2.927, 3.371, -13.982], [6.998, 10.816, -13.908], [3.097, 10.809, -13.9], [6.746, 7.094, -13.849], [4.903, 5.223, -13.858], [0.779, 5.256, -13.83], [1.116, 1.432, -13.766], [5.036, 1.436, -13.758], [2.844, 6.995, -13.577], [5.918, 8.283, -11.83], [1.892, 2.702, -11.836], [5.809, 2.702, -11.822], [2.008, 8.365, -11.734], [3.915, 4.145, -11.748], [3.932, 9.784, -11.742], [7.808, 9.745, -11.747], [7.828, 4.118, -11.714], [5.796, 6.92, -9.847], [2.055, 1.402, -9.816], [1.883, 6.926, -9.816], [5.974, 1.408, -9.801], [3.834, 5.548, -9.81], [7.758, 5.556, -9.805], [0.092, 11.128, -9.801], [4.019, 11.135, -9.785], [5.874, 8.316, -7.878], [1.968, 2.785, -7.853], [1.954, 8.319, -7.856], [5.894, 2.79, -7.845], [0.002, 9.705, -7.861], [3.924, 9.704, -7.856], [3.922, 4.166, -7.845], [0.004, 4.172, -7.841], [-0.006, -0.002, -5.89], [0.008, 5.554, -5.88], [3.916, -0.002, -5.888], [3.929, 5.551, -5.884], [5.888, 6.94, -5.896], [5.877, 1.389, -5.888], [1.969, 6.938, -5.886], [1.955, 1.388, -5.891], [1.96, 2.772, -3.921], [1.96, 8.317, -3.921], [5.881, 2.772, -3.921], [5.881, 8.317, -3.921], [0.0, 9.703, -3.921], [0.0, 4.158, -3.921], [3.921, 9.703, -3.921], [3.921, 4.158, -3.921], [3.921, 5.545, -1.96], [3.921, 0.0, -1.96], [0.0, 5.545, -1.96], [0.0, 0.0, -1.96], [1.96, 1.386, -1.96], [1.96, 6.931, -1.96], [5.881, 1.386, -1.96], [5.881, 6.931, -1.96], [5.881, 8.317, 0.0], [5.881, 2.772, 0.0], [1.96, 8.317, 0.0], [1.96, 2.772, 0.0], [3.921, 4.158, 0.0], [3.921, 9.703, 0.0], [0.0, 4.158, 0.0], [0.0, 9.703, 0.0], [0.0, 0.0, 1.96], [0.0, 5.545, 1.96], [3.921, 0.0, 1.96], [3.921, 5.545, 1.96], [5.881, 6.931, 1.96], [5.881, 1.386, 1.96], [1.96, 6.931, 1.96], [1.96, 1.386, 1.96], [1.96, 2.772, 3.921], [1.96, 8.317, 3.921], [5.881, 2.772, 3.921], [5.881, 8.317, 3.921], [0.0, 9.703, 3.921], [0.0, 4.158, 3.921], [3.921, 9.703, 3.921], [3.921, 4.158, 3.921], [3.91, 5.54, 5.888], [3.926, -0.004, 5.887], [-0.009, 5.536, 5.893], [0.002, -0.004, 5.892], [1.965, 1.382, 5.886], [1.952, 6.93, 5.888], [5.882, 1.387, 5.892], [5.872, 6.926, 5.883], [7.833, 4.133, 7.852], [3.909, 4.156, 7.858], [3.922, 9.707, 7.858], [-0.006, 9.696, 7.858], [1.969, 8.32, 7.851], [5.885, 8.311, 7.845], [1.949, 2.757, 7.857], [5.856, 2.761, 7.868], [0.085, 5.534, 9.796], [3.997, 5.559, 9.813], [5.969, 6.909, 9.795], [7.741, 11.084, 9.818], [2.022, 6.927, 9.808], [3.828, 11.083, 9.834], [1.863, 1.362, 9.818], [5.797, 1.381, 9.845], [3.947, 4.101, 11.719], [3.85, 9.57, 11.706], [0.033, 4.236, 11.809], [7.789, 9.776, 11.822], [2.004, 2.726, 11.787], [5.85, 8.254, 11.773], [1.797, 8.25, 11.804], [5.998, 2.741, 11.832], [0.931, 6.838, 13.589], [5.244, 6.874, 13.649], [2.697, 1.416, 13.708], [6.772, 1.4, 13.729], [4.652, 10.624, 13.824], [3.068, 5.132, 13.873], [6.935, 4.958, 13.97], [0.782, 10.642, 13.946], [0.948, 3.3, 13.978], [4.911, 3.252, 13.982], [6.815, 8.904, 13.991], [2.849, 8.667, 14.01], [0.891, 8.714, 15.804], [0.911, 5.124, 15.86], [5.018, 5.153, 15.864], [0.889, 1.36, 15.874], [2.829, 10.586, 15.827], [4.881, 8.655, 15.856], [4.815, 1.416, 15.892], [6.77, 10.601, 15.864], [6.833, 3.229, 15.869], [2.9, 6.905, 15.907], [2.888, 3.246, 15.866], [2.882, 1.364, 17.872], [6.808, 1.369, 17.889], [2.923, 5.052, 17.858], [6.85, 5.102, 17.893], [2.889, 8.775, 17.846], [6.824, 8.715, 17.841], [0.938, 3.233, 17.852], [4.872, 3.244, 17.859], [0.965, 6.918, 17.87], [4.846, 6.912, 17.888], [0.923, 10.583, 17.833], [4.866, 10.584, 17.824], [0.936, 1.362, 19.861], [4.854, 1.35, 19.863], [0.964, 5.077, 19.878], [4.875, 5.071, 19.878], [0.935, 8.75, 19.867], [4.852, 8.759, 19.87], [6.831, 3.23, 19.881], [2.914, 3.224, 19.868], [6.824, 6.916, 19.884], [2.91, 6.915, 19.881], [6.808, 10.586, 19.86], [2.884, 10.595, 19.857], [6.821, 1.36, 21.848], [2.901, 1.358, 21.85], [6.842, 5.077, 21.895], [2.924, 5.081, 21.89], [6.803, 8.744, 21.882], [2.888, 8.752, 21.89], [4.868, 3.231, 21.858], [0.945, 3.224, 21.858], [4.862, 6.909, 21.913], [0.943, 6.911, 21.911], [4.86, 10.588, 21.892], [0.936, 10.587, 21.857]]}}, {"contact_face": "(100)", "contact_strains_percent": [0.9, -4.8], "area_angstrom2": 87.0, "formula": "Au45Cu36Ge52Si52", "electron_barrier_eV": 0.77, "hole_barrier_eV": 0.27, "interface_energy_J_per_m2": 0.76, "k_mesh": [4, 2, 1], "largest_force_eV_per_angstrom": 0.033, "relaxation_settled": true, "thickest_mixed_layer_angstrom": 0.0, "contact_atoms": 81, "contact_atoms_over_3.6_angstrom_from_the_semiconductors": 58, "structure_from_the_learned_potential": {"lattice_angstrom": [[3.921, 5.545, 0.0], [-11.762, 5.545, 0.0], [2.585, 1.221, 39.664]], "species": ["Au", "Au", "Au", "Au", "Au", "Au", "Au", "Au", "Au", "Cu", "Cu", "Cu", "Cu", "Cu", "Cu", "Cu", "Cu", "Cu", "Au", "Au", "Au", "Au", "Au", "Au", "Au", "Au", "Au", "Si", "Ge", "Si", "Si", "Si", "Ge", "Ge", "Ge", "Ge", "Si", "Ge", "Si", "Ge", "Ge", "Si", "Si", "Si", "Si", "Si", "Ge", "Si", "Ge", "Ge", "Ge", "Si", "Si", "Si", "Si", "Ge", "Ge", "Ge", "Ge", "Si", "Si", "Si", "Si", "Ge", "Ge", "Ge", "Ge", "Si", "Si", "Si", "Si", "Ge", "Ge", "Ge", "Ge", "Si", "Si", "Si", "Si", "Ge", "Ge", "Ge", "Ge", "Si", "Si", "Si", "Si", "Ge", "Ge", "Ge", "Ge", "Si", "Si", "Si", "Si", "Ge", "Ge", "Ge", "Ge", "Si", "Si", "Si", "Si", "Ge", "Ge", "Ge", "Ge", "Ge", "Ge", "Ge", "Si", "Si", "Si", "Ge", "Si", "Si", "Si", "Ge", "Si", "Ge", "Ge", "Si", "Ge", "Ge", "Ge", "Ge", "Si", "Si", "Si", "Ge", "Si", "Au", "Au", "Au", "Au", "Au", "Au", "Au", "Au", "Au", "Cu", "Cu", "Cu", "Cu", "Cu", "Cu", "Cu", "Cu", "Cu", "Au", "Au", "Au", "Au", "Au", "Au", "Au", "Au", "Au", "Cu", "Cu", "Cu", "Cu", "Cu", "Cu", "Cu", "Cu", "Cu", "Au", "Au", "Au", "Au", "Au", "Au", "Au", "Au", "Au", "Cu", "Cu", "Cu", "Cu", "Cu", "Cu", "Cu", "Cu", "Cu"], "cartesian_positions_angstrom": [[-2.915, 3.52, -16.953], [2.356, 5.989, -16.859], [-4.303, 6.611, -16.863], [-1.669, 7.816, -16.876], [-0.274, 4.785, -16.883], [-6.87, 5.345, -16.795], [1.049, 1.678, -16.775], [-5.602, 9.665, -16.666], [-8.108, 8.431, -16.644], [-2.365, 5.623, -15.497], [0.423, 6.984, -15.491], [-4.901, 4.389, -15.419], [-0.904, 2.661, -15.41], [-8.77, 6.256, -15.286], [-3.704, 8.621, -15.259], [-7.652, 10.695, -15.196], [1.726, 3.954, -15.272], [-6.074, 7.423, -15.13], [-1.672, 7.624, -13.993], [-0.268, 4.995, -13.988], [-2.897, 3.539, -13.988], [1.165, 1.791, -13.853], [-6.922, 5.148, -13.843], [-5.842, 9.943, -13.553], [2.283, 6.409, -13.567], [-4.194, 6.162, -13.508], [-7.808, 7.783, -13.194], [-5.52, 7.743, -12.214], [-8.147, 10.268, -12.172], [-9.798, 8.388, -11.79], [-1.949, 2.64, -11.809], [-1.933, 8.349, -11.753], [-7.86, 4.087, -11.709], [-3.912, 4.204, -11.67], [-0.058, 4.109, -11.696], [-5.879, 6.904, -9.919], [-7.812, 11.122, -9.902], [-9.778, 6.976, -9.83], [-7.865, 5.542, -9.814], [-1.929, 6.95, -9.79], [-1.976, 1.355, -9.777], [-0.012, 5.533, -9.776], [-3.881, 5.583, -9.741], [-5.884, 8.304, -7.938], [-9.79, 8.331, -7.855], [-1.962, 2.762, -7.831], [-7.823, 9.718, -7.924], [-1.951, 8.336, -7.837], [-7.846, 4.159, -7.852], [-3.906, 4.166, -7.807], [-0.002, 4.149, -7.824], [-7.842, 5.542, -5.885], [-3.924, 5.562, -5.866], [0.015, -0.011, -5.913], [-0.001, 5.544, -5.874], [-5.888, 6.947, -5.92], [-1.957, 6.938, -5.881], [-9.792, 6.938, -5.89], [-1.951, 1.373, -5.877], [-5.881, 8.317, -3.921], [-5.881, 2.772, -3.921], [1.96, 2.772, -3.921], [-1.96, 2.772, -3.921], [-7.841, 4.158, -3.921], [-3.921, 4.158, -3.921], [-7.841, 9.703, -3.921], [0.0, 4.158, -3.921], [-7.841, 5.545, -1.96], [-3.921, 5.545, -1.96], [0.0, 0.0, -1.96], [0.0, 5.545, -1.96], [-5.881, 6.931, -1.96], [-1.96, 6.931, -1.96], [-9.802, 6.931, -1.96], [-1.96, 1.386, -1.96], [-5.881, 8.317, 0.0], [-5.881, 2.772, 0.0], [1.96, 2.772, 0.0], [-1.96, 2.772, 0.0], [-7.841, 4.158, 0.0], [-3.921, 4.158, 0.0], [-7.841, 9.703, 0.0], [0.0, 4.158, 0.0], [-7.841, 5.545, 1.96], [-3.921, 5.545, 1.96], [0.0, 0.0, 1.96], [0.0, 5.545, 1.96], [-5.881, 6.931, 1.96], [-1.96, 6.931, 1.96], [-9.802, 6.931, 1.96], [-1.96, 1.386, 1.96], [-5.881, 8.317, 3.921], [-5.881, 2.772, 3.921], [1.96, 2.772, 3.921], [-1.96, 2.772, 3.921], [-7.841, 4.158, 3.921], [-3.921, 4.158, 3.921], [-7.841, 9.703, 3.921], [0.0, 4.158, 3.921], [-7.848, 5.54, 5.885], [-3.93, 5.56, 5.867], [0.008, -0.014, 5.914], [-0.007, 5.543, 5.874], [-5.894, 6.944, 5.918], [-1.963, 6.935, 5.879], [-9.799, 6.935, 5.889], [-1.957, 1.371, 5.876], [-3.915, 4.159, 7.804], [-0.013, 4.145, 7.822], [-7.857, 4.154, 7.85], [-1.962, 8.332, 7.833], [-9.802, 8.326, 7.853], [-1.971, 2.757, 7.832], [-7.835, 9.712, 7.922], [-5.895, 8.298, 7.934], [-3.894, 5.576, 9.736], [-0.027, 5.526, 9.773], [-1.944, 6.944, 9.784], [-7.883, 5.536, 9.811], [-1.989, 1.345, 9.777], [-9.797, 6.969, 9.828], [-7.827, 11.11, 9.904], [-5.895, 6.895, 9.912], [-3.929, 4.2, 11.669], [-0.078, 4.099, 11.69], [-7.885, 4.078, 11.704], [-1.95, 8.348, 11.74], [-9.82, 8.378, 11.789], [-1.965, 2.63, 11.806], [-8.161, 10.25, 12.174], [-5.537, 7.737, 12.2], [-7.824, 7.746, 13.167], [-4.223, 6.158, 13.507], [2.27, 6.395, 13.569], [-5.876, 9.925, 13.565], [-6.955, 5.121, 13.844], [1.146, 1.802, 13.865], [-2.911, 3.525, 13.978], [-0.284, 4.983, 13.985], [-1.688, 7.614, 13.975], [-6.121, 7.394, 15.134], [-3.751, 8.57, 15.221], [-7.677, 10.704, 15.21], [1.708, 3.961, 15.285], [-8.797, 6.254, 15.289], [-0.922, 2.654, 15.415], [-4.916, 4.372, 15.402], [-2.38, 5.613, 15.48], [0.406, 6.976, 15.486], [-8.135, 8.423, 16.657], [-5.629, 9.643, 16.649], [1.023, 1.675, 16.795], [-6.902, 5.304, 16.775], [-1.696, 7.808, 16.857], [-0.293, 4.786, 16.886], [-4.328, 6.581, 16.847], [2.329, 5.993, 16.88], [-2.934, 3.516, 16.948], [-6.272, 7.522, 18.28], [-7.485, 10.542, 18.29], [-2.315, 5.695, 18.381], [-3.691, 8.764, 18.276], [-8.822, 6.254, 18.266], [1.703, 3.779, 18.301], [0.319, 6.92, 18.399], [-4.946, 4.451, 18.343], [-0.953, 2.576, 18.368], [-6.907, 5.363, 19.819], [-8.151, 8.403, 19.852], [-2.981, 3.544, 19.861], [-4.311, 6.624, 19.845], [-5.576, 9.654, 19.819], [1.021, 1.617, 19.812], [-0.301, 4.724, 19.804], [-1.71, 7.881, 19.823], [2.332, 5.93, 19.84], [-6.227, 7.496, 21.393], [-7.454, 10.556, 21.381], [-2.32, 5.689, 21.295], [-3.669, 8.786, 21.371], [-8.804, 6.234, 21.373], [1.67, 3.793, 21.322], [0.292, 6.906, 21.268], [-4.996, 4.479, 21.368], [-0.978, 2.576, 21.279]]}, "structure_relaxed_in_r2scan": {"lattice_angstrom": [[3.921, 5.545, 0.0], [-11.762, 5.545, 0.0], [2.588, 1.21, 39.613]], "species": ["Au", "Au", "Au", "Au", "Au", "Au", "Au", "Au", "Au", "Cu", "Cu", "Cu", "Cu", "Cu", "Cu", "Cu", "Cu", "Cu", "Au", "Au", "Au", "Au", "Au", "Au", "Au", "Au", "Au", "Si", "Ge", "Si", "Si", "Si", "Ge", "Ge", "Ge", "Ge", "Si", "Ge", "Si", "Ge", "Ge", "Si", "Si", "Si", "Si", "Si", "Ge", "Si", "Ge", "Ge", "Ge", "Si", "Si", "Si", "Si", "Ge", "Ge", "Ge", "Ge", "Si", "Si", "Si", "Si", "Ge", "Ge", "Ge", "Ge", "Si", "Si", "Si", "Si", "Ge", "Ge", "Ge", "Ge", "Si", "Si", "Si", "Si", "Ge", "Ge", "Ge", "Ge", "Si", "Si", "Si", "Si", "Ge", "Ge", "Ge", "Ge", "Si", "Si", "Si", "Si", "Ge", "Ge", "Ge", "Ge", "Si", "Si", "Si", "Si", "Ge", "Ge", "Ge", "Ge", "Ge", "Ge", "Ge", "Si", "Si", "Si", "Ge", "Si", "Si", "Si", "Ge", "Si", "Ge", "Ge", "Si", "Ge", "Ge", "Ge", "Ge", "Si", "Si", "Si", "Ge", "Si", "Au", "Au", "Au", "Au", "Au", "Au", "Au", "Au", "Au", "Cu", "Cu", "Cu", "Cu", "Cu", "Cu", "Cu", "Cu", "Cu", "Au", "Au", "Au", "Au", "Au", "Au", "Au", "Au", "Au", "Cu", "Cu", "Cu", "Cu", "Cu", "Cu", "Cu", "Cu", "Cu", "Au", "Au", "Au", "Au", "Au", "Au", "Au", "Au", "Au", "Cu", "Cu", "Cu", "Cu", "Cu", "Cu", "Cu", "Cu", "Cu"], "cartesian_positions_angstrom": [[-2.912, 3.524, -16.925], [2.357, 5.973, -16.836], [-4.318, 6.638, -16.85], [-1.681, 7.834, -16.854], [-0.283, 4.789, -16.859], [-6.865, 5.347, -16.764], [1.041, 1.654, -16.735], [-5.617, 9.666, -16.625], [-8.111, 8.409, -16.597], [-2.386, 5.644, -15.481], [0.421, 6.974, -15.486], [-4.895, 4.408, -15.398], [-0.901, 2.644, -15.384], [-8.784, 6.243, -15.261], [-3.718, 8.625, -15.209], [-7.684, 10.669, -15.151], [1.708, 3.936, -15.243], [-6.041, 7.441, -15.08], [-1.661, 7.641, -13.977], [-0.294, 4.998, -13.978], [-2.897, 3.521, -13.991], [1.154, 1.748, -13.808], [-6.931, 5.185, -13.831], [-5.858, 9.949, -13.51], [2.242, 6.426, -13.526], [-4.17, 6.14, -13.468], [-7.8, 7.802, -13.15], [-5.496, 7.722, -12.209], [-8.194, 10.276, -12.176], [-9.822, 8.384, -11.779], [-1.966, 2.667, -11.768], [-1.928, 8.327, -11.731], [-7.846, 4.08, -11.724], [-3.92, 4.197, -11.657], [-0.068, 4.126, -11.69], [-5.886, 6.91, -9.901], [-7.81, 11.106, -9.888], [-9.784, 6.967, -9.825], [-7.866, 5.54, -9.812], [-1.936, 6.94, -9.777], [-1.973, 1.347, -9.76], [-0.012, 5.532, -9.758], [-3.891, 5.58, -9.719], [-5.884, 8.306, -7.92], [-9.792, 8.322, -7.852], [-1.962, 2.76, -7.824], [-7.826, 9.709, -7.912], [-1.956, 8.334, -7.836], [-7.847, 4.159, -7.853], [-3.907, 4.158, -7.805], [-0.001, 4.141, -7.822], [-7.844, 5.54, -5.887], [-3.922, 5.556, -5.866], [0.011, -0.011, -5.912], [-0.002, 5.541, -5.875], [-5.886, 6.944, -5.916], [-1.957, 6.938, -5.881], [-9.794, 6.938, -5.889], [-1.954, 1.373, -5.874], [-5.881, 8.317, -3.921], [-5.881, 2.772, -3.921], [1.96, 2.772, -3.921], [-1.96, 2.772, -3.921], [-7.841, 4.158, -3.921], [-3.921, 4.158, -3.921], [-7.841, 9.703, -3.921], [0.0, 4.158, -3.921], [-7.841, 5.545, -1.96], [-3.921, 5.545, -1.96], [0.0, 0.0, -1.96], [0.0, 5.545, -1.96], [-5.881, 6.931, -1.96], [-1.96, 6.931, -1.96], [-9.802, 6.931, -1.96], [-1.96, 1.386, -1.96], [-5.881, 8.317, 0.0], [-5.881, 2.772, 0.0], [1.96, 2.772, 0.0], [-1.96, 2.772, 0.0], [-7.841, 4.158, 0.0], [-3.921, 4.158, 0.0], [-7.841, 9.703, 0.0], [0.0, 4.158, 0.0], [-7.841, 5.545, 1.96], [-3.921, 5.545, 1.96], [0.0, 0.0, 1.96], [0.0, 5.545, 1.96], [-5.881, 6.931, 1.96], [-1.96, 6.931, 1.96], [-9.802, 6.931, 1.96], [-1.96, 1.386, 1.96], [-5.881, 8.317, 3.921], [-5.881, 2.772, 3.921], [1.96, 2.772, 3.921], [-1.96, 2.772, 3.921], [-7.841, 4.158, 3.921], [-3.921, 4.158, 3.921], [-7.841, 9.703, 3.921], [0.0, 4.158, 3.921], [-7.848, 5.539, 5.888], [-3.925, 5.556, 5.868], [0.008, -0.012, 5.913], [-0.006, 5.54, 5.877], [-5.89, 6.943, 5.916], [-1.96, 6.939, 5.88], [-9.798, 6.938, 5.89], [-1.958, 1.373, 5.874], [-3.913, 4.157, 7.807], [-0.008, 4.139, 7.824], [-7.854, 4.158, 7.854], [-1.961, 8.333, 7.836], [-9.798, 8.321, 7.856], [-1.968, 2.757, 7.827], [-7.832, 9.709, 7.914], [-5.89, 8.305, 7.921], [-3.898, 5.581, 9.723], [-0.021, 5.528, 9.764], [-1.943, 6.941, 9.775], [-7.878, 5.539, 9.814], [-1.983, 1.344, 9.762], [-9.796, 6.968, 9.831], [-7.82, 11.103, 9.892], [-5.896, 6.908, 9.902], [-3.928, 4.189, 11.656], [-0.079, 4.116, 11.692], [-7.863, 4.065, 11.715], [-1.935, 8.324, 11.734], [-9.835, 8.374, 11.799], [-1.973, 2.654, 11.78], [-8.2, 10.268, 12.184], [-5.507, 7.72, 12.209], [-7.813, 7.786, 13.158], [-4.191, 6.134, 13.474], [2.238, 6.418, 13.542], [-5.879, 9.933, 13.533], [-6.959, 5.166, 13.828], [1.135, 1.755, 13.838], [-2.912, 3.513, 13.992], [-0.294, 4.977, 13.989], [-1.675, 7.623, 13.974], [-6.083, 7.421, 15.102], [-3.75, 8.59, 15.196], [-7.707, 10.674, 15.179], [1.706, 3.934, 15.271], [-8.806, 6.255, 15.275], [-0.914, 2.633, 15.4], [-4.909, 4.39, 15.395], [-2.389, 5.622, 15.479], [0.409, 6.958, 15.494], [-8.124, 8.4, 16.632], [-5.634, 9.659, 16.624], [1.014, 1.661, 16.783], [-6.898, 5.323, 16.751], [-1.699, 7.813, 16.846], [-0.292, 4.769, 16.88], [-4.335, 6.604, 16.838], [2.333, 5.972, 16.875], [-2.929, 3.51, 16.935], [-6.272, 7.536, 18.275], [-7.497, 10.509, 18.286], [-2.318, 5.692, 18.365], [-3.69, 8.779, 18.256], [-8.82, 6.253, 18.243], [1.713, 3.758, 18.292], [0.316, 6.914, 18.384], [-4.948, 4.457, 18.318], [-0.942, 2.568, 18.356], [-6.912, 5.366, 19.8], [-8.146, 8.384, 19.846], [-2.981, 3.537, 19.837], [-4.319, 6.625, 19.824], [-5.58, 9.654, 19.803], [1.028, 1.597, 19.798], [-0.299, 4.722, 19.793], [-1.715, 7.876, 19.801], [2.334, 5.928, 19.825], [-6.22, 7.485, 21.386], [-7.461, 10.532, 21.375], [-2.322, 5.69, 21.273], [-3.675, 8.795, 21.336], [-8.805, 6.205, 21.358], [1.677, 3.779, 21.309], [0.29, 6.905, 21.246], [-4.999, 4.482, 21.34], [-0.974, 2.573, 21.259]]}}, {"contact_face": "(100)", "contact_strains_percent": [6.3, 1.6], "area_angstrom2": 87.0, "formula": "Au41Cu32Ge51Si52", "electron_barrier_eV": 0.79, "hole_barrier_eV": 0.24, "interface_energy_J_per_m2": 0.7, "k_mesh": [4, 4, 1], "largest_force_eV_per_angstrom": 0.038, "relaxation_settled": true, "thickest_mixed_layer_angstrom": 0.7, "contact_atoms": 73, "contact_atoms_over_3.6_angstrom_from_the_semiconductors": 49, "structure_from_the_learned_potential": {"lattice_angstrom": [[7.841, 5.545, 0.0], [-7.841, 5.545, 0.0], [2.007, 3.973, 38.412]], "species": ["Au", "Au", "Au", "Au", "Au", "Au", "Au", "Au", "Cu", "Cu", "Cu", "Cu", "Cu", "Cu", "Cu", "Cu", "Au", "Au", "Au", "Au", "Au", "Au", "Au", "Au", "Si", "Si", "Si", "Ge", "Si", "Ge", "Ge", "Au", "Si", "Ge", "Ge", "Ge", "Si", "Ge", "Si", "Si", "Si", "Ge", "Si", "Si", "Ge", "Si", "Ge", "Ge", "Si", "Si", "Si", "Si", "Ge", "Ge", "Ge", "Ge", "Si", "Si", "Si", "Si", "Ge", "Ge", "Ge", "Ge", "Si", "Si", "Si", "Si", "Ge", "Ge", "Ge", "Ge", "Si", "Si", "Si", "Si", "Ge", "Ge", "Ge", "Ge", "Si", "Si", "Si", "Si", "Ge", "Ge", "Ge", "Ge", "Si", "Si", "Si", "Si", "Ge", "Ge", "Ge", "Ge", "Si", "Si", "Si", "Si", "Ge", "Ge", "Ge", "Ge", "Ge", "Ge", "Ge", "Si", "Ge", "Si", "Si", "Si", "Si", "Si", "Ge", "Ge", "Si", "Si", "Ge", "Ge", "Ge", "Ge", "Si", "Ge", "Si", "Si", "Ge", "Si", "Au", "Au", "Au", "Au", "Au", "Au", "Au", "Au", "Cu", "Cu", "Cu", "Cu", "Cu", "Cu", "Cu", "Cu", "Au", "Au", "Au", "Au", "Au", "Au", "Au", "Au", "Cu", "Cu", "Cu", "Cu", "Cu", "Cu", "Cu", "Cu", "Au", "Au", "Au", "Au", "Au", "Au", "Au", "Au", "Cu", "Cu", "Cu", "Cu", "Cu", "Cu", "Cu", "Cu"], "cartesian_positions_angstrom": [[5.284, 4.663, -16.475], [-0.2, 2.942, -16.368], [-3.7, 2.77, -16.504], [-7.683, 5.533, -16.52], [1.344, 7.386, -16.489], [-1.403, 6.573, -16.403], [-4.086, 5.688, -16.356], [2.527, 3.898, -16.31], [1.871, 1.56, -15.234], [5.969, 6.966, -15.018], [0.416, 5.187, -15.096], [-2.031, 4.297, -14.966], [-3.353, 7.986, -15.133], [-0.629, 8.807, -15.159], [3.418, 6.15, -15.169], [1.991, 9.634, -15.163], [5.136, 4.698, -13.731], [1.385, 7.314, -13.752], [-7.772, 5.407, -13.792], [-1.472, 6.636, -13.602], [0.234, 2.621, -13.524], [-3.838, 2.835, -13.769], [-4.361, 6.015, -13.518], [2.255, 4.636, -13.322], [-0.135, 4.897, -12.413], [2.293, 2.167, -12.189], [-1.846, 8.204, -11.811], [-4.014, 4.351, -11.654], [1.972, 8.372, -11.689], [3.975, 3.929, -11.592], [-0.002, 9.726, -11.65], [-1.8, 3.132, -11.759], [0.009, 5.518, -10.023], [1.935, 1.395, -9.878], [-1.995, 1.468, -9.914], [1.973, 6.897, -9.801], [3.945, 5.528, -9.799], [-1.914, 6.93, -9.766], [-3.908, 5.613, -9.659], [-0.053, 0.066, -9.758], [1.958, 2.795, -7.918], [-0.012, 4.16, -7.975], [1.958, 8.299, -7.843], [-1.931, 8.319, -7.823], [3.942, 4.158, -7.829], [-1.965, 2.749, -7.88], [0.014, 9.72, -7.827], [-3.917, 4.135, -7.785], [-3.927, 5.559, -5.865], [0.008, 0.009, -5.871], [0.002, 5.512, -5.941], [3.926, 5.549, -5.876], [1.954, 6.92, -5.88], [-1.946, 6.92, -5.876], [5.892, 6.939, -5.887], [-5.884, 6.958, -5.916], [-1.96, 8.317, -3.921], [1.96, 2.772, -3.921], [1.96, 8.317, -3.921], [-1.96, 2.772, -3.921], [-3.921, 4.158, -3.921], [0.0, 9.703, -3.921], [0.0, 4.158, -3.921], [3.921, 4.158, -3.921], [0.0, 0.0, -1.96], [3.921, 5.545, -1.96], [-3.921, 5.545, -1.96], [0.0, 5.545, -1.96], [-1.96, 6.931, -1.96], [-5.881, 6.931, -1.96], [1.96, 6.931, -1.96], [5.881, 6.931, -1.96], [1.96, 2.772, 0.0], [-1.96, 2.772, 0.0], [-1.96, 8.317, 0.0], [1.96, 8.317, 0.0], [0.0, 9.703, 0.0], [3.921, 4.158, 0.0], [-3.921, 4.158, 0.0], [0.0, 4.158, 0.0], [3.921, 5.545, 1.96], [0.0, 5.545, 1.96], [-7.841, 5.545, 1.96], [-3.921, 5.545, 1.96], [-5.881, 6.931, 1.96], [5.881, 6.931, 1.96], [-1.96, 6.931, 1.96], [1.96, 6.931, 1.96], [-1.96, 2.772, 3.921], [1.96, 8.317, 3.921], [1.96, 2.772, 3.921], [-1.96, 8.317, 3.921], [3.921, 4.158, 3.921], [0.0, 4.158, 3.921], [0.0, 9.703, 3.921], [-3.921, 4.158, 3.921], [-0.003, 5.52, 5.914], [-3.931, 5.555, 5.866], [3.913, 5.538, 5.895], [0.009, 0.009, 5.872], [5.88, 6.924, 5.881], [1.95, 6.92, 5.877], [-5.88, 6.957, 5.921], [-1.956, 6.922, 5.872], [-3.937, 4.14, 7.794], [0.003, 9.716, 7.826], [3.928, 4.171, 7.882], [-1.957, 8.33, 7.811], [-0.013, 4.14, 7.914], [1.952, 8.296, 7.838], [-1.982, 2.753, 7.852], [1.96, 2.781, 7.935], [-3.942, 5.55, 9.715], [-0.026, 11.125, 9.778], [-1.967, 6.89, 9.709], [1.981, 6.902, 9.8], [3.924, 5.502, 9.898], [0.011, 5.544, 9.882], [5.858, 6.969, 9.857], [-5.888, 6.93, 9.908], [-0.025, 9.594, 11.59], [3.922, 3.971, 11.797], [1.972, 8.296, 11.745], [-4.02, 4.276, 11.734], [-1.991, 2.964, 11.744], [-1.91, 8.116, 11.77], [-0.299, 4.779, 12.19], [2.231, 2.09, 12.267], [-0.101, 2.215, 13.19], [1.988, 4.294, 13.506], [-4.423, 5.931, 13.596], [-1.576, 6.582, 13.587], [5.668, 4.292, 13.706], [4.872, 7.663, 13.776], [0.597, 10.596, 13.788], [1.983, 7.101, 13.784], [-3.717, 8.118, 15.096], [1.575, 1.699, 15.134], [2.709, 9.213, 15.138], [-0.002, 8.355, 15.137], [-2.491, 4.473, 15.11], [3.875, 5.543, 15.139], [0.193, 5.344, 15.113], [6.582, 6.335, 15.228], [-0.5, 3.065, 16.316], [2.212, 3.949, 16.366], [-4.388, 5.859, 16.418], [-1.667, 6.71, 16.387], [4.606, 7.793, 16.5], [5.795, 4.131, 16.493], [1.872, 6.922, 16.505], [0.728, 10.571, 16.512], [0.17, 5.294, 17.806], [-0.016, 8.332, 17.854], [-3.752, 8.095, 17.816], [3.909, 5.551, 17.867], [2.646, 9.159, 17.87], [6.549, 6.385, 17.87], [-2.45, 4.475, 17.816], [1.448, 1.726, 17.816], [-0.529, 3.065, 19.164], [-1.7, 6.723, 19.163], [-4.445, 5.845, 19.177], [2.218, 3.944, 19.148], [1.842, 6.922, 19.257], [5.763, 4.148, 19.258], [4.589, 7.807, 19.269], [0.661, 10.581, 19.251], [0.153, 5.311, 20.542], [-0.022, 8.332, 20.599], [-3.767, 8.081, 20.569], [3.9, 5.577, 20.592], [2.594, 9.143, 20.601], [6.499, 6.395, 20.617], [-2.487, 4.497, 20.557], [1.415, 1.71, 20.561]]}, "structure_relaxed_in_r2scan": {"lattice_angstrom": [[7.841, 5.545, 0.0], [-7.841, 5.545, 0.0], [1.976, 3.961, 38.338]], "species": ["Au", "Au", "Au", "Au", "Au", "Au", "Au", "Au", "Cu", "Cu", "Cu", "Cu", "Cu", "Cu", "Cu", "Cu", "Au", "Au", "Au", "Au", "Au", "Au", "Au", "Au", "Si", "Si", "Si", "Ge", "Si", "Ge", "Ge", "Au", "Si", "Ge", "Ge", "Ge", "Si", "Ge", "Si", "Si", "Si", "Ge", "Si", "Si", "Ge", "Si", "Ge", "Ge", "Si", "Si", "Si", "Si", "Ge", "Ge", "Ge", "Ge", "Si", "Si", "Si", "Si", "Ge", "Ge", "Ge", "Ge", "Si", "Si", "Si", "Si", "Ge", "Ge", "Ge", "Ge", "Si", "Si", "Si", "Si", "Ge", "Ge", "Ge", "Ge", "Si", "Si", "Si", "Si", "Ge", "Ge", "Ge", "Ge", "Si", "Si", "Si", "Si", "Ge", "Ge", "Ge", "Ge", "Si", "Si", "Si", "Si", "Ge", "Ge", "Ge", "Ge", "Ge", "Ge", "Ge", "Si", "Ge", "Si", "Si", "Si", "Si", "Si", "Ge", "Ge", "Si", "Si", "Ge", "Ge", "Ge", "Ge", "Si", "Ge", "Si", "Si", "Ge", "Si", "Au", "Au", "Au", "Au", "Au", "Au", "Au", "Au", "Cu", "Cu", "Cu", "Cu", "Cu", "Cu", "Cu", "Cu", "Au", "Au", "Au", "Au", "Au", "Au", "Au", "Au", "Cu", "Cu", "Cu", "Cu", "Cu", "Cu", "Cu", "Cu", "Au", "Au", "Au", "Au", "Au", "Au", "Au", "Au", "Cu", "Cu", "Cu", "Cu", "Cu", "Cu", "Cu", "Cu"], "cartesian_positions_angstrom": [[5.303, 4.645, -16.46], [-0.182, 2.925, -16.347], [-3.673, 2.776, -16.491], [-7.663, 5.541, -16.487], [1.365, 7.375, -16.459], [-1.406, 6.62, -16.391], [-4.081, 5.674, -16.316], [2.526, 3.938, -16.266], [1.878, 1.577, -15.22], [5.981, 6.948, -15.009], [0.413, 5.214, -15.102], [-1.997, 4.337, -14.984], [-3.37, 7.972, -15.132], [-0.605, 8.814, -15.12], [3.478, 6.168, -15.138], [1.99, 9.611, -15.133], [5.152, 4.623, -13.721], [1.423, 7.333, -13.717], [-7.762, 5.443, -13.764], [-1.465, 6.646, -13.592], [0.242, 2.643, -13.506], [-3.787, 2.905, -13.796], [-4.375, 6.021, -13.5], [2.254, 4.669, -13.328], [-0.135, 4.912, -12.412], [2.287, 2.142, -12.154], [-1.862, 8.201, -11.799], [-4.048, 4.326, -11.634], [1.944, 8.38, -11.642], [3.926, 3.9, -11.575], [-0.031, 9.728, -11.654], [-1.804, 3.111, -11.74], [-0.003, 5.5, -10.006], [1.927, 1.381, -9.855], [-2.016, 1.458, -9.876], [1.952, 6.885, -9.788], [3.923, 5.526, -9.799], [-1.926, 6.924, -9.759], [-3.909, 5.6, -9.649], [-0.06, 0.058, -9.751], [1.957, 2.795, -7.9], [-0.017, 4.15, -7.958], [1.947, 8.305, -7.837], [-1.945, 8.324, -7.821], [3.932, 4.158, -7.825], [-1.972, 2.749, -7.857], [-0.001, 9.713, -7.822], [-3.924, 4.128, -7.779], [-3.93, 5.557, -5.863], [0.006, 0.007, -5.871], [-0.003, 5.52, -5.934], [3.92, 5.551, -5.875], [1.948, 6.922, -5.878], [-1.954, 6.92, -5.876], [5.886, 6.931, -5.879], [-5.887, 6.951, -5.91], [-1.96, 8.317, -3.921], [1.96, 2.772, -3.921], [1.96, 8.317, -3.921], [-1.96, 2.772, -3.921], [-3.921, 4.158, -3.921], [0.0, 9.703, -3.921], [0.0, 4.158, -3.921], [3.921, 4.158, -3.921], [0.0, 0.0, -1.96], [3.921, 5.545, -1.96], [-3.921, 5.545, -1.96], [0.0, 5.545, -1.96], [-1.96, 6.931, -1.96], [-5.881, 6.931, -1.96], [1.96, 6.931, -1.96], [5.881, 6.931, -1.96], [1.96, 2.772, 0.0], [-1.96, 2.772, 0.0], [-1.96, 8.317, 0.0], [1.96, 8.317, 0.0], [0.0, 9.703, 0.0], [3.921, 4.158, 0.0], [-3.921, 4.158, 0.0], [0.0, 4.158, 0.0], [3.921, 5.545, 1.96], [0.0, 5.545, 1.96], [-7.841, 5.545, 1.96], [-3.921, 5.545, 1.96], [-5.881, 6.931, 1.96], [5.881, 6.931, 1.96], [-1.96, 6.931, 1.96], [1.96, 6.931, 1.96], [-1.96, 2.772, 3.921], [1.96, 8.317, 3.921], [1.96, 2.772, 3.921], [-1.96, 8.317, 3.921], [3.921, 4.158, 3.921], [0.0, 4.158, 3.921], [0.0, 9.703, 3.921], [-3.921, 4.158, 3.921], [-0.004, 5.528, 5.911], [-3.928, 5.552, 5.871], [3.914, 5.546, 5.894], [0.009, 0.009, 5.876], [5.881, 6.926, 5.883], [1.949, 6.924, 5.881], [-5.879, 6.952, 5.919], [-1.959, 6.925, 5.872], [-3.932, 4.139, 7.804], [0.005, 9.718, 7.834], [3.931, 4.175, 7.879], [-1.955, 8.34, 7.809], [-0.013, 4.142, 7.905], [1.955, 8.304, 7.842], [-1.979, 2.757, 7.851], [1.966, 2.793, 7.92], [-3.942, 5.563, 9.713], [-0.018, 11.133, 9.784], [-1.965, 6.899, 9.7], [1.977, 6.899, 9.798], [3.93, 5.511, 9.898], [0.009, 5.541, 9.875], [5.864, 6.972, 9.861], [-5.886, 6.948, 9.896], [-0.011, 9.581, 11.576], [3.931, 3.978, 11.807], [1.988, 8.302, 11.737], [-4.014, 4.28, 11.726], [-1.983, 2.97, 11.733], [-1.892, 8.123, 11.763], [-0.323, 4.793, 12.203], [2.263, 2.084, 12.262], [-0.068, 2.244, 13.184], [2.0, 4.295, 13.492], [-4.424, 5.917, 13.6], [-1.582, 6.593, 13.585], [5.666, 4.28, 13.719], [4.892, 7.666, 13.765], [0.592, 10.629, 13.755], [1.992, 7.072, 13.744], [-3.713, 8.092, 15.089], [1.599, 1.696, 15.146], [2.71, 9.202, 15.093], [0.006, 8.374, 15.1], [-2.473, 4.475, 15.106], [3.862, 5.556, 15.116], [0.191, 5.339, 15.093], [6.568, 6.331, 15.226], [-0.497, 3.046, 16.292], [2.214, 3.958, 16.36], [-4.378, 5.825, 16.41], [-1.658, 6.726, 16.366], [4.597, 7.81, 16.491], [5.782, 4.125, 16.486], [1.866, 6.917, 16.469], [0.727, 10.578, 16.488], [0.171, 5.275, 17.785], [-0.012, 8.342, 17.821], [-3.746, 8.064, 17.795], [3.901, 5.575, 17.854], [2.62, 9.154, 17.843], [6.536, 6.374, 17.845], [-2.436, 4.472, 17.804], [1.463, 1.725, 17.793], [-0.526, 3.043, 19.127], [-1.695, 6.72, 19.128], [-4.439, 5.816, 19.153], [2.231, 3.94, 19.123], [1.828, 6.917, 19.215], [5.752, 4.135, 19.232], [4.572, 7.83, 19.247], [0.646, 10.599, 19.208], [0.153, 5.28, 20.481], [-0.03, 8.343, 20.551], [-3.775, 8.06, 20.537], [3.9, 5.588, 20.548], [2.556, 9.132, 20.563], [6.469, 6.395, 20.554], [-2.481, 4.499, 20.525], [1.432, 1.699, 20.525]]}}], "run_times": ["structure search with the learned potential PET-MAD, 4 runs (151 to 187 atoms): 620 to 956 s each on 16 vCPUs (AMD EPYC).", "r²SCAN relaxation in our DFT code, 4 runs (151 to 187 atoms): 192 to 673 s each on 16 vCPUs (AMD EPYC, Intel Xeon).", "r²SCAN single point in our DFT code (151 atoms): 984 s on 16 vCPUs (AMD EPYC).", "r²SCAN single point in our DFT code, 2 runs (176 to 187 atoms): 126 to 232 s each on 60 vCPUs (AMD EPYC).", "r²SCAN single point in our DFT code (185 atoms): 253 s on 16 vCPUs (AMD EPYC)."]}